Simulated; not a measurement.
{"film": "amorphous LaAlO₃", "guest": "Co", "method": "Plane-wave PAW DFT in our DFT code, at Γ, in fixed periodic cells with one added atom of the guest. Many starts were proposed by a learned potential, and r²SCAN found every structure here, with a cutoff of 330 eV, coarse grids and a held total spin. Energies are single points at those structures, with a free spin and the program's search for lower electronic states, in r²SCAN, r²SCAN+rVV10 and PBEsol at 570 eV, and in HSE06 and DD-PBE0 at 510 eV. (The cutoffs are smooth, and the program's warnings quote their upper ends, 10% higher.) Another method may prefer another site, spin or path than r²SCAN's. DD-PBE0 is PBE0 with 1/ε∞ of exact exchange, here 0.29. A full shell with a wide gap was tested for a magnetic state only in r²SCAN. There is no spin–orbit coupling, and no thermal or zero-point term. A cell's highest filled and lowest empty Kohn–Sham levels are given where they lie at the guest, shifted for its images, which can put them outside the gap.", "cells": "The film is modelled by 6 periodic cells, with no surface, which were chosen from 8 for a low energy and a wide gap. First the learned potential PET-MAD-S 1.6 quenched them from the melt at a median rate of about 60 K/ps, with springs to keep hot anions from pairing. r²SCAN, in an earlier build of our DFT code, then aged each by keeping whichever of over 100 local disturbances lowered it, and r²SCAN+rVV10 relaxed it to zero stress. This record uses 2 of them.", "check_against_measurements": "We found no measured energy of solution or charge level to check these against. Ten ions' bonds in silica, two silicate glasses and As₂Se₃ were a mean of 3.7% from those in X-ray absorption, and mostly too long, which missed our mark of 3%. The measured ions have compensating charges nearby, which these lack, and six are in a glass of another composition.", "known_errors": "Cells scatter by a median 0.14 eV, and in 10 trials another seed's first search moved the stablest energy by a mean of 0.15 eV (each about 6% of a typical one), and at worst by 0.65 eV. In cells four times as large, 9 energies at charge +1 moved by a mean of 0.02 eV (about 1%), 16 at +2 by 0.10 eV (2%), and 10 at higher charges by 0.25 eV (5%), and at worst by 0.53 eV. About a tenth of charged sites have a potential that is centred away from the guest, and can be further off. VASP's r²SCAN, at the same structures, differed from 21 energies of solution by a mean of 0.04 eV (1.5%). A search twice as hard found a site over 0.1 eV lower for 16 of 81 charges, and ended that much higher for 3. Real films have rarer and deeper sites, and other defects, than a few small cells do, and their density may differ.", "film_alone": {"atoms_in_a_cell": {"Al": 21, "La": 21, "O": 63}, "density_g_per_cm3": 4.99, "r²SCAN_permittivity_at_Γ_as_a_median_of_three_cells": {"static": 16.14, "optical": 3.48}, "gap_at_Γ_eV": {"r²SCAN": 4.15, "r²SCAN+rVV10": 4.06, "PBEsol": 3.61, "HSE06": 5.2, "DD-PBE0": 6.3}}, "definitions": "An energy of solution is that of moving one atom from its own crystal (ferromagnetic hcp Co, relaxed in each semilocal method on a dense mesh), or from the vacuum, to the lowest site found in a cell. Any electrons go to or from the middle of that method's gap. A real contact sets another Fermi level, and each eV higher adds the charge × 1 eV, so a negative energy needn't mean that the metal dissolves. A charge is the whole cell's, and needn't be the guest's oxidation state. Its images are corrected by Kumagai and Oba's scheme. Charges from −1 to +3 were tried. A learned potential relaxed over 100 starts in a cell, in its voids and its bonds, and at each charge r²SCAN relaxed the lowest few and some others. In cell 1 r²SCAN also started from low sites found there for Mn, Ti and W. In cell 2 r²SCAN also started from low sites found there for Cu, W and Mg. The guest replaces no atom, so a slow reaction with the film could end lower. A charge has values only if r²SCAN leaves no loose electron, hole or spin in the film in at least half of the cells, though the film's own bonds may take up or give a pair of electrons. A level under 0 or over the gap lies in a band. Two of the film's atoms count as bonded up to 0.33 Å over their covalent radii's sum, unless both are Si, Ge, B or P and they share two or more N, O or C neighbours. A bond is listed as broken or made only if their distance also changes by over 0.5 Å, and a metal's contacts with metals, Si or Ge aren't listed.", "stablest_charge_at_mid-gap": {"r²SCAN": "+2", "r²SCAN+rVV10": "+2", "PBEsol": "+2", "HSE06": "+2", "DD-PBE0": "+2"}, "its_mean_energy_of_solution_eV": {"from_its_crystal": {"r²SCAN": 0.51, "r²SCAN+rVV10": 0.36, "PBEsol": 1.41}, "from_the_free_atom": {"r²SCAN": -4.12, "r²SCAN+rVV10": -4.53, "PBEsol": -4.41, "HSE06": -4.02, "DD-PBE0": -4.19}}, "references'_moments_μB": {"the_free_atom": 3.0, "an_atom_of_its_crystal": {"r²SCAN": 1.8, "r²SCAN+rVV10": 1.7, "PBEsol": 1.6}}, "mean_charge_levels_over_the_valence_edge_eV": {"r²SCAN": {"+3/+2": 0.83, "+2/+1": 2.73, "+1/0": 3.28, "0/−1": 3.76}, "r²SCAN+rVV10": {"+3/+2": 0.82, "+2/+1": 2.7, "+1/0": 3.28, "0/−1": 3.74}, "PBEsol": {"+3/+2": 0.78, "+2/+1": 2.32, "+1/0": 2.33, "0/−1": 2.94}, "HSE06": {"+3/+2": 1.14, "+2/+1": 3.94, "+1/0": 4.09, "0/−1": 4.91}, "DD-PBE0": {"+3/+2": 1.67, "+2/+1": 4.67, "+1/0": 4.79, "0/−1": 5.64}}, "methods_agree_on": {"the_stablest_charge": true, "the_sign_from_its_crystal": true, "the_sign_from_the_free_atom": true}, "by_charge": {"−1": {"mean_from_its_crystal_eV": {"r²SCAN": 4.05, "r²SCAN+rVV10": 3.98, "PBEsol": 3.57}, "mean_from_the_free_atom_eV": {"r²SCAN": -0.58, "r²SCAN+rVV10": -0.91, "PBEsol": -2.25, "HSE06": 1.11, "DD-PBE0": 1.47}, "r²SCAN_lowest_sites": {"cell 1": {"from_its_crystal_eV": 4.27, "charge_correction_in_that_eV": 0.11, "film's_bonds_changed": {"broken": {"La–O": 1}, "made": {"La–O": 1}}, "neighbours_Å": "O 1.86, O 1.89, La 2.65", "guest's_Bader_charge_e": -0.32, "cell's_moment_μB": 0, "highest_filled_level": {"over_the_film's_valence_edge_eV": 2.9, "share_on_the_guest": 0.82}, "atoms_within_3.6_Å_of_the_guest_xyz": "O -1.43 -0.11 -1.18; O 1.40 -0.32 1.22; Al 0.39 0.74 2.29; La -1.94 1.79 0.21; Al 2.06 -1.70 0.34; O 1.40 -2.15 -1.21; La 2.64 1.45 -0.01; Al -2.52 -1.45 -0.90; La -0.09 0.90 -2.92; O 2.15 0.74 -2.05; O -1.28 1.36 2.59; Al 2.50 -0.99 -2.19; O 1.39 2.23 2.26; O -3.21 -1.25 0.76"}, "cell 2": {"from_its_crystal_eV": 3.83, "charge_correction_in_that_eV": 0.09, "film's_bonds_changed": {"broken": {"La–O": 2}, "made": {"La–O": 1}}, "neighbours_Å": "O 1.84, O 1.94, La 2.64, La 3.69", "guest's_Bader_charge_e": -0.31, "cell's_moment_μB": 0, "highest_filled_level": {"over_the_film's_valence_edge_eV": 3.18, "share_on_the_guest": 0.82}, "atoms_within_3.6_Å_of_the_guest_xyz": "O -1.59 -0.67 -0.66; O 1.64 0.71 0.76; Al -0.63 -1.18 -2.11; La 1.75 1.01 -1.71; Al 2.19 -0.83 1.42; La 0.37 2.86 1.16; La -2.50 1.65 -1.06; O 1.12 -1.70 2.55; O -0.44 1.72 -2.77; O -0.17 -2.86 -1.66; O -2.97 1.04 1.13; O -0.67 1.69 2.85; O 0.79 -0.88 -3.24; O 2.65 -2.19 0.38; Al -2.15 0.83 2.65"}}}, "0": {"mean_from_its_crystal_eV": {"r²SCAN": 2.37, "r²SCAN+rVV10": 2.28, "PBEsol": 2.44}, "mean_from_the_free_atom_eV": {"r²SCAN": -2.26, "r²SCAN+rVV10": -2.62, "PBEsol": -3.38, "HSE06": -1.2, "DD-PBE0": -1.03}, "r²SCAN_lowest_sites": {"cell 1": {"from_its_crystal_eV": 2.63, "film's_bonds_changed": "none", "neighbours_Å": "O 1.89, O 1.99, O 2.15, La 2.83", "guest's_Bader_charge_e": 0.28, "cell's_moment_μB": 1.0, "guest's_Hirshfeld_moment_μB": 1.41, "highest_filled_level": {"over_the_film's_valence_edge_eV": 2.39, "share_on_the_guest": 0.59}, "atoms_within_3.6_Å_of_the_guest_xyz": "O -1.69 -0.13 -0.82; O 1.15 -0.38 1.58; O 1.58 0.59 -1.33; O 1.16 -2.20 -0.75; Al 1.88 -1.76 0.77; Al 0.30 0.63 2.74; La -0.41 1.01 -2.61; La -2.20 1.78 0.53; La 2.48 1.47 0.49; Al 2.21 -1.03 -1.75; Al -2.75 -1.49 -0.53; O -1.39 1.03 2.69; O 3.25 -1.02 -0.02"}, "cell 2": {"from_its_crystal_eV": 2.11, "film's_bonds_changed": {"broken": {"La–O": 1}, "made": {"La–O": 1}}, "neighbours_Å": "O 1.81, O 1.86", "guest's_Bader_charge_e": 0.15, "cell's_moment_μB": 1.0, "guest's_Hirshfeld_moment_μB": 1.15, "highest_filled_level": {"over_the_film's_valence_edge_eV": 2.84, "share_on_the_guest": 0.79}, "atoms_within_3.6_Å_of_the_guest_xyz": "O -1.42 -0.66 -0.91; O 1.68 0.62 0.52; Al 2.31 -0.89 1.21; Al -0.61 -1.29 -2.36; La 2.00 0.99 -1.95; La 0.45 2.89 0.94; O -0.56 1.67 2.61; O 1.22 -1.74 2.33; O -2.86 0.98 0.89; La -2.41 1.64 -1.29; Al -2.03 0.79 2.40; O -0.32 1.67 -2.92; O 2.68 -2.22 0.10; O -0.10 -2.93 -1.88; O 0.88 -0.87 -3.26"}}}, "+1": {"mean_from_its_crystal_eV": {"r²SCAN": 1.16, "r²SCAN+rVV10": 1.03, "PBEsol": 1.92}, "mean_from_the_free_atom_eV": {"r²SCAN": -3.46, "r²SCAN+rVV10": -3.86, "PBEsol": -3.9, "HSE06": -2.68, "DD-PBE0": -2.67}, "r²SCAN_lowest_sites": {"cell 1": {"from_its_crystal_eV": 1.22, "charge_correction_in_that_eV": 0.02, "film's_bonds_changed": {"broken": {"Al–O": 1, "La–O": 8}, "made": {"La–O": 13}}, "neighbours_Å": "O 2.04, O 2.06, O 2.13, O 2.22", "guest's_Bader_charge_e": 0.79, "cell's_moment_μB": 2.0, "guest's_Hirshfeld_moment_μB": 1.91, "highest_filled_level": {"over_the_film's_valence_edge_eV": 2.61, "share_on_the_guest": 0.86}, "atoms_within_3.6_Å_of_the_guest_xyz": "O 0.90 -0.42 1.77; O 0.17 -1.47 -1.43; O -2.08 0.18 -0.45; O -0.16 2.02 0.91; La -1.27 -1.37 2.24; O -0.25 1.30 -2.64; La -1.33 2.70 -0.90; Al -0.66 -2.97 -1.05; Al 2.45 -1.23 1.78; La -1.77 -0.50 -2.84; La 1.98 2.37 1.46; O -1.55 -3.10 0.50; Al -3.49 0.34 0.56"}, "cell 2": {"from_its_crystal_eV": 1.11, "charge_correction_in_that_eV": 0.07, "film's_bonds_changed": {"broken": {"Al–O": 3, "La–O": 8}, "made": {"Al–O": 4, "La–O": 11}}, "neighbours_Å": "O 1.94, O 2.07, O 2.10, O 2.12, La 3.71", "guest's_Bader_charge_e": 0.78, "cell's_moment_μB": 2.0, "guest's_Hirshfeld_moment_μB": 1.86, "highest_filled_level": {"over_the_film's_valence_edge_eV": 2.47, "share_on_the_guest": 0.78}, "atoms_within_3.6_Å_of_the_guest_xyz": "O -1.56 0.78 -0.86; O -0.40 -1.64 1.20; O 0.86 -1.41 -1.30; O 2.00 0.32 0.64; Al -2.53 1.25 0.50; La -0.74 -0.38 -2.81; O -2.13 0.52 2.03; La 1.75 -2.26 1.00; Al -1.54 -1.10 2.43; La 2.53 1.52 -1.36; O 0.98 3.25 -0.30; O -1.79 2.87 0.66; O 0.61 1.57 -3.01; Al 0.51 -3.03 -1.87"}}}, "+2": {"mean_from_its_crystal_eV": {"r²SCAN": 0.51, "r²SCAN+rVV10": 0.36, "PBEsol": 1.41}, "mean_from_the_free_atom_eV": {"r²SCAN": -4.12, "r²SCAN+rVV10": -4.53, "PBEsol": -4.41, "HSE06": -4.02, "DD-PBE0": -4.19}, "r²SCAN_lowest_sites": {"cell 1": {"from_its_crystal_eV": 0.57, "charge_correction_in_that_eV": 0.25, "film's_bonds_changed": {"broken": {"Al–O": 1, "La–O": 7}, "made": {"La–O": 11}}, "neighbours_Å": "O 1.94, O 1.99, O 2.02, O 2.02", "guest's_Bader_charge_e": 1.29, "cell's_moment_μB": 3.0, "guest's_Hirshfeld_moment_μB": 2.61, "highest_filled_level": {"over_the_film's_valence_edge_eV": 0.95, "share_on_the_guest": 0.78}, "lowest_empty_level": {"over_the_film's_valence_edge_eV": 2.78, "share_on_the_guest": 0.84}, "atoms_within_3.6_Å_of_the_guest_xyz": "O 0.79 -0.72 1.62; O 0.28 -1.39 -1.39; O -1.96 0.21 -0.44; O 0.04 1.89 0.72; O -0.14 1.37 -2.58; Al -0.55 -2.93 -1.10; La -1.21 -1.69 2.46; La -1.29 2.81 -0.94; Al 2.46 -1.21 1.76; La -1.67 -0.40 -2.85; O -1.47 -3.03 0.43; Al -3.37 0.35 0.59"}, "cell 2": {"from_its_crystal_eV": 0.45, "charge_correction_in_that_eV": 0.29, "film's_bonds_changed": {"broken": {"Al–O": 3, "La–O": 4}, "made": {"Al–O": 4, "La–O": 6}}, "neighbours_Å": "O 1.91, O 1.97, O 1.99, O 2.00", "guest's_Bader_charge_e": 1.3, "cell's_moment_μB": 3.0, "guest's_Hirshfeld_moment_μB": 2.6, "highest_filled_level": {"over_the_film's_valence_edge_eV": 1.14, "share_on_the_guest": 0.81}, "lowest_empty_level": {"over_the_film's_valence_edge_eV": 3.34, "share_on_the_guest": 0.79}, "atoms_within_3.6_Å_of_the_guest_xyz": "O 0.13 -0.82 1.72; O -1.93 0.09 -0.42; O 1.56 -0.47 -1.14; O 1.06 1.64 0.42; Al 2.79 -1.37 -0.30; Al 0.23 3.13 0.65; Al 0.96 -2.33 2.00; O -1.16 2.66 1.61; Al -3.15 -1.29 -0.20; La -0.58 0.71 3.29; La -1.88 -0.21 -2.86; La 1.80 2.06 -2.09; O 2.30 -2.54 0.89; O -2.17 -2.53 -1.20"}}}, "+3": {"mean_from_its_crystal_eV": {"r²SCAN": 1.76, "r²SCAN+rVV10": 1.58, "PBEsol": 2.44}, "mean_from_the_free_atom_eV": {"r²SCAN": -2.87, "r²SCAN+rVV10": -3.32, "PBEsol": -3.38, "HSE06": -2.56, "DD-PBE0": -2.71}, "r²SCAN_lowest_sites": {"cell 1": {"from_its_crystal_eV": 1.89, "charge_correction_in_that_eV": 0.7, "film's_bonds_changed": {"broken": {"Al–O": 1, "La–O": 7}, "made": {"La–O": 11}}, "neighbours_Å": "O 1.86, O 1.87, O 1.88, O 1.93", "guest's_Bader_charge_e": 1.59, "cell's_moment_μB": 4.0, "guest's_Hirshfeld_moment_μB": 2.97, "lowest_empty_level": {"over_the_film's_valence_edge_eV": 0.57, "share_on_the_guest": 0.72}, "atoms_within_3.6_Å_of_the_guest_xyz": "O 0.81 -0.76 1.49; O 0.15 1.77 0.58; O 0.32 -1.28 -1.35; O -1.87 0.22 -0.43; O -0.08 1.43 -2.66; Al -0.50 -2.88 -1.12; Al 2.51 -1.19 1.68; La -1.17 -1.76 2.48; La -1.21 2.88 -1.03; O -1.42 -2.99 0.39; La -1.62 -0.33 -2.94; Al -3.33 0.40 0.56"}, "cell 2": {"from_its_crystal_eV": 1.63, "charge_correction_in_that_eV": 0.93, "film's_bonds_changed": {"broken": {"La–O": 15}, "made": {"La–O": 10}}, "neighbours_Å": "O 1.76, O 1.86, O 1.91, O 1.99", "guest's_Bader_charge_e": 1.57, "cell's_moment_μB": 4.0, "guest's_Hirshfeld_moment_μB": 2.95, "highest_filled_level": {"over_the_film's_valence_edge_eV": -0.36, "share_on_the_guest": 0.62}, "lowest_empty_level": {"over_the_film's_valence_edge_eV": 1.19, "share_on_the_guest": 0.73}, "atoms_within_3.6_Å_of_the_guest_xyz": "O -0.62 -1.63 0.28; O 1.73 0.64 0.25; O -0.11 0.79 -1.73; O -1.71 0.87 0.55; Al 2.76 -0.55 1.05; Al -1.52 1.37 2.22; Al 0.01 -0.35 -3.05; O 1.76 -1.42 2.17; O 0.47 -1.95 -2.51; La -2.96 -1.31 0.77; La -2.29 2.02 -1.52; O -0.17 2.45 2.40; La 2.49 1.58 -1.86"}}}}, "doubts": ["Some of these results are doubtful; see the notes after them."], "notes_on_the_results": {"doubts": ["At charge −1 in cell 1, the state in HSE06 and DD-PBE0 has opposite spins on different atoms, but the structure was found without spin.", "At charge −1 in cell 2, the state in HSE06 and DD-PBE0 has opposite spins on different atoms, but the structure was found without spin.", "At charge +1 in cell 2, the film ends 0.21 eV lower in r²SCAN once the guest is taken out again, and that gain isn't counted.", "At charge +2 in cell 2, a site that was lower only by the film's own settling was passed over."]}, "run_times": ["the guest's starting places, by geometry alone, 2 runs: 6 s each on 4 vCPUs (AMD EPYC).", "relaxations with a learned potential, and not DFT, 20 runs (106 atoms): 3 to 16 s each on one shared H100.", "relaxations at each charge, in r²SCAN at the searches' cutoff, in our DFT code, 2 runs (106 atoms): 5,532 to 8,844 s each on 16 vCPUs (AMD EPYC 9755, Intel Xeon 6975P-C).", "relaxations at each charge, in r²SCAN at the searches' cutoff, in our DFT code, 13 runs (106 atoms): 869 to 5,910 s each on 4 vCPUs (AMD EPYC, AMD EPYC 9755, Intel Xeon).", "relaxations of the film with the guest taken out, in r²SCAN at the searches' cutoff, in our DFT code, 8 runs (105 atoms): 252 to 1,135 s each on 4 vCPUs (AMD EPYC, AMD EPYC 9755).", "single points in r²SCAN, with the search for lower states, in our DFT code, 8 runs (105 atoms): 51 to 238 s each on 8 vCPUs (AMD EPYC, AMD EPYC 9755, Intel Xeon).", "single points in r²SCAN, then r²SCAN+rVV10, then PBEsol, with the search for lower states, in our DFT code, 12 runs (105 to 106 atoms): 85 to 823 s each on 8 vCPUs (AMD EPYC, AMD EPYC 9755, Intel Xeon).", "single points in HSE06, then DD-PBE0, with the search for lower states, in our DFT code, 2 runs (105 atoms): 16 to 19 s each on one H200.", "single points in HSE06, then DD-PBE0, with the search for lower states, in our DFT code, 10 runs (106 atoms): 38 to 74 s each on one H100.", "the free atom in r²SCAN, in our DFT code (1 atoms): 367 s on 8 vCPUs (AMD EPYC).", "the free atom in r²SCAN+rVV10, in our DFT code (1 atoms): 169 s on 8 vCPUs (AMD EPYC).", "the free atom in PBEsol, in our DFT code (1 atoms): 37 s on 8 vCPUs (AMD EPYC).", "the free atom in HSE06, in our DFT code (1 atoms): 197 s on 8 vCPUs (AMD EPYC).", "the free atom in DD-PBE0, in our DFT code (1 atoms): 386 s on 8 vCPUs (Intel Xeon).", "the guest's own crystal, relaxed in r²SCAN, in our DFT code (2 atoms): 24 s on 8 vCPUs (AMD EPYC).", "the guest's own crystal, relaxed in r²SCAN+rVV10, in our DFT code (2 atoms): 17 s on 8 vCPUs (AMD EPYC).", "the guest's own crystal, relaxed in PBEsol, in our DFT code (2 atoms): 10 s on 8 vCPUs (AMD EPYC)."]}